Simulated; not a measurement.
{"material": "amorphous Al₀.₆Hf₀.₄O₁.₂₄N₀.₃₁ on SiGe₃", "family": "amorphous insulators on silicon, germanium and other cubic channels", "design": {"channel": "SiGe3", "host": "Al", "guest": "Hf", "share": 0.4, "nitrogen": 0.2}, "what": "one cell of amorphous Al₀.₆Hf₀.₄O₁.₂₄N₀.₃₁", "formula": "Al27Hf18N13O57", "method": "Quenched from the melt with the learned potential PET-MAD, which also gave the vibrations, and relaxed with its cell in r²SCAN (our DFT code). The gap with vibrations is from one snapshot, so its difference from the gap at rest is noisy. A gap is at Γ. It passes over one filled level for every 20 anions, and up to as many empty ones that are spread over fewer than ten atoms. The optical permittivity is from r²SCAN in VASP.", "check_against_measurements": {"summary": "This method failed its check, against internal photoemission from one group on 12 channels and photoemission from seven groups on silicon. Between channels, a change in the insulator's conduction edge over the channel's valence edge was 0.68 eV off (root mean square), where 0.5 was allowed and predicting no change gives 0.70. A change of insulator was 0.69 eV off for electrons, against 0.64, and 0.87 for holes, against 0.92. Without silica, both were about twice as far off as predicting no change. Against internal photoemission, the conduction edges of insulators other than silica lay 0.5 eV too low on silicon, on average, and 0.5 eV too high on germanium. Barriers for holes were 0.7 eV too high on average, and Al₂O₃'s and HfO₂'s on silicon 0.9 to 2.3 eV too high. Nine of the alloy channels weren't compared, SiGe among them. The channel's gap, which the barrier for electrons subtracts, is unchecked, as are the density, the permittivity and the bonds.", "properties": {}}, "caveats": ["By our own rule, a cell is partly crystallised if its cations' strongest Bragg peak is over half a perfect crystal's. Glassy ones have 0.15 to 0.4 of it, and some lie between.", "The hybrid's gaps of these glasses can miss those of real films by about 2 eV either way. Silica's is 9.9 eV against a measured 8.9 (Afanas'ev and Stesmans, 2000)."], "quench_ps": 14.4, "partly_crystallised": false, "density_g_cm3": 5.797, "optical_permittivity_zz": 3.602, "gap_ev": {"r2scan": 4.062, "hse06": 4.897, "dielectric_dependent_pbe0": 5.867, "dielectric_dependent_pbe0_with_vibrations": 5.639}, "cations": {"Al": {"anions_around": 4.148, "median_bond_angstrom": 1.811}, "Hf": {"anions_around": 6.333, "median_bond_angstrom": 2.137}}, "largest_force_left_ev_angstrom": 0.035, "structure_from_learned_potential": {"lattice_angstrom": [[11.297, 0.0, 0.0], [0.0, 11.297, 0.0], [0.0, 0.0, 11.297]], "sites_fractional": [["O", 0.6369, 0.8985, 0.2721], ["O", 0.171, 0.6329, 0.9153], ["O", 0.1573, 0.424, 0.6176], ["O", 0.487, 0.7034, 0.1358], ["Al", 0.0159, 0.0054, 0.4524], ["O", 0.3142, 0.2485, 0.0655], ["O", 0.5004, 0.2091, 0.6644], ["Al", 0.9528, 0.8699, 0.2036], ["Hf", 0.7145, 0.3756, 0.8491], ["Al", 0.505, 0.8148, 0.2524], ["N", 0.9982, 0.7867, 0.5635], ["Al", 0.5702, 0.1529, 0.7926], ["Al", 0.2942, 0.9904, 0.3708], ["O", 0.805, 0.518, 0.7819], ["Al", 0.442, 0.7648, 0.4812], ["O", 0.5803, 0.9994, 0.7641], ["Al", 0.0891, 0.7256, 0.8173], ["Hf", 0.8274, 0.4709, 0.3934], ["Al", 0.104, 0.5133, 0.9881], ["Al", 0.7421, 0.952, 0.3805], ["O", 0.5432, 0.2995, 0.8689], ["N", 0.6788, 0.9554, 0.0026], ["O", 0.1326, 0.4016, 0.3929], ["O", 0.2936, 0.5416, 0.3102], ["Al", 0.6487, 0.3751, 0.1528], ["Hf", 0.8912, 0.1507, 0.7685], ["O", 0.5774, 0.534, 0.8301], ["N", 0.9037, 0.9138, 0.3589], ["O", 0.8544, 0.8, 0.0999], ["N", 0.7331, 0.7856, 0.7524], ["O", 0.4377, 0.4253, 0.0226], ["Al", 0.3016, 0.6463, 0.8287], ["O", 0.7488, 0.3507, 0.2625], ["Hf", 0.2707, 0.4925, 0.4862], ["Hf", 0.8738, 0.6284, 0.1435], ["O", 0.8818, 0.3178, 0.8687], ["Hf", 0.1812, 0.7782, 0.5541], ["Al", 0.3942, 0.7928, 0.0269], ["N", 0.1129, 0.3955, 0.8749], ["O", 0.9465, 0.4877, 0.2609], ["O", 0.7318, 0.0913, 0.2932], ["N", 0.4767, 0.1001, 0.9649], ["O", 0.016, 0.614, 0.7268], ["O", 0.3888, 0.8639, 0.3599], ["Al", 0.9789, 0.6168, 0.5687], ["Hf", 0.336, 0.1547, 0.624], ["O", 0.8597, 0.6412, 0.4575], ["O", 0.6348, 0.3912, 0.6635], ["N", 0.0293, 0.9814, 0.1299], ["N", 0.2313, 0.7623, 0.7331], ["O", 0.1638, 0.1915, 0.5857], ["Hf", 0.3408, 0.044, 0.0905], ["Al", 0.2191, 0.4032, 0.757], ["Hf", 0.7982, 0.8519, 0.9314], ["O", 0.7011, 0.6791, 0.9653], ["Hf", 0.3448, 0.42, 0.181], ["O", 0.4625, 0.0932, 0.2368], ["O", 0.8545, 0.2896, 0.4424], ["O", 0.3699, 0.1043, 0.4534], ["O", 0.5894, 0.2396, 0.1141], ["Al", 0.118, 0.074, 0.6914], ["Al", 0.4682, 0.2589, 0.0056], ["O", 0.2354, 0.0596, 0.2432], ["Al", 0.5442, 0.9637, 0.9132], ["O", 0.2039, 0.0573, 0.9748], ["O", 0.0621, 0.1408, 0.8262], ["O", 0.257, 0.8612, 0.0577], ["O", 0.4041, 0.6569, 0.9422], ["O", 0.6891, 0.4427, 0.0193], ["N", 0.4672, 0.8323, 0.6223], ["O", 0.5343, 0.701, 0.3714], ["O", 0.9543, 0.2807, 0.6616], ["O", 0.9393, 0.4646, 0.5519], ["Al", 0.599, 0.5734, 0.319], ["Al", 0.5784, 0.3688, 0.5195], ["Al", 0.4539, 0.193, 0.3534], ["Hf", 0.6143, 0.044, 0.1491], ["N", 0.7226, 0.9314, 0.5411], ["O", 0.1675, 0.9318, 0.4508], ["Al", 0.7389, 0.2294, 0.3571], ["Hf", 0.1074, 0.556, 0.2833], ["O", 0.3736, 0.3162, 0.3128], ["Al", 0.3573, 0.8791, 0.7368], ["O", 0.3239, 0.6649, 0.5122], ["Al", 0.1172, 0.9241, 0.0088], ["O", 0.5354, 0.4812, 0.2063], ["O", 0.7374, 0.5912, 0.2522], ["O", 0.6463, 0.4829, 0.4379], ["Al", 0.0822, 0.1069, 0.216], ["Hf", 0.5491, 0.5761, 0.0177], ["O", 0.3177, 0.2861, 0.7628], ["Al", 0.7032, 0.6375, 0.8094], ["O", 0.9594, 0.5583, 0.0119], ["N", 0.27, 0.0125, 0.701], ["Hf", 0.9647, 0.4334, 0.7535], ["O", 0.0282, 0.8388, 0.9035], ["O", 0.7195, 0.1969, 0.7896], ["O", 0.0402, 0.1397, 0.3702], ["O", 0.4663, 0.9122, 0.1192], ["Hf", 0.862, 0.8905, 0.6463], ["O", 0.1772, 0.4854, 0.1253], ["O", 0.0702, 0.2284, 0.1174], ["O", 0.5908, 0.2442, 0.4225], ["Al", 0.9403, 0.7624, 0.403], ["Hf", 0.1486, 0.2279, 0.9693], ["Al", 0.6154, 0.8837, 0.6584], ["O", 0.4253, 0.4093, 0.5505], ["O", 0.3302, 0.5152, 0.7541], ["O", 0.8542, 0.9794, 0.8095], ["Hf", 0.0353, 0.2908, 0.4987], ["O", 0.4261, 0.8665, 0.8836], ["N", 0.9763, 0.039, 0.6128], ["N", 0.0075, 0.7137, 0.2546], ["O", 0.1163, 0.6186, 0.4703], ["Hf", 0.4695, 0.3985, 0.736]]}, "structure_after_r2scan": {"lattice_angstrom": [[11.542, 0.216, -0.195], [0.216, 11.444, -0.232], [-0.195, -0.232, 10.932]], "sites_fractional": [["O", 0.6355, 0.9038, 0.2814], ["O", 0.1713, 0.6354, 0.9185], ["O", 0.1807, 0.4018, 0.5968], ["O", 0.4975, 0.709, 0.1395], ["Al", 0.0153, 0.0017, 0.4518], ["O", 0.3091, 0.2593, 0.0733], ["O", 0.4908, 0.2175, 0.6406], ["Al", 0.9573, 0.8616, 0.202], ["Hf", 0.7157, 0.3735, 0.8426], ["Al", 0.509, 0.8215, 0.2619], ["N", 0.0034, 0.7802, 0.5674], ["Al", 0.5934, 0.1619, 0.743], ["Al", 0.2885, 0.9905, 0.3807], ["O", 0.7974, 0.5176, 0.7823], ["Al", 0.4382, 0.7608, 0.4831], ["O", 0.5778, 0.013, 0.7569], ["Al", 0.0935, 0.7264, 0.8118], ["Hf", 0.831, 0.4699, 0.3859], ["Al", 0.1018, 0.5179, 0.9774], ["Al", 0.7456, 0.9548, 0.3855], ["O", 0.5559, 0.2785, 0.8611], ["N", 0.6706, 0.9676, 0.0041], ["O", 0.125, 0.3961, 0.3749], ["O", 0.281, 0.5439, 0.2955], ["Al", 0.6408, 0.3713, 0.1528], ["Hf", 0.9024, 0.1539, 0.7607], ["O", 0.5749, 0.5354, 0.8314], ["N", 0.9026, 0.911, 0.3616], ["O", 0.8555, 0.8007, 0.0924], ["N", 0.7328, 0.7884, 0.7683], ["O", 0.4378, 0.4193, 0.0111], ["Al", 0.2984, 0.6402, 0.8329], ["O", 0.7452, 0.3489, 0.2622], ["Hf", 0.2782, 0.4818, 0.4684], ["Hf", 0.8562, 0.6264, 0.1247], ["O", 0.8806, 0.3182, 0.8685], ["Hf", 0.1824, 0.7698, 0.5474], ["Al", 0.4048, 0.7992, 0.0273], ["N", 0.1098, 0.3944, 0.8654], ["O", 0.9346, 0.4874, 0.2442], ["O", 0.7286, 0.0931, 0.304], ["N", 0.4584, 0.0967, 0.9844], ["O", 0.017, 0.6095, 0.7302], ["O", 0.3876, 0.8673, 0.3659], ["Al", 0.988, 0.6127, 0.5668], ["Hf", 0.3301, 0.1468, 0.6387], ["O", 0.8649, 0.6381, 0.4563], ["O", 0.6318, 0.3883, 0.6679], ["N", 0.0289, 0.9726, 0.1327], ["N", 0.2355, 0.755, 0.7314], ["O", 0.1624, 0.1776, 0.5916], ["Hf", 0.3374, 0.0447, 0.1012], ["Al", 0.2189, 0.3942, 0.7519], ["Hf", 0.7974, 0.8739, 0.9338], ["O", 0.7041, 0.6601, 0.9851], ["Hf", 0.3422, 0.4165, 0.1751], ["O", 0.4553, 0.1077, 0.2471], ["O", 0.8599, 0.2935, 0.4408], ["O", 0.3637, 0.1086, 0.4602], ["O", 0.5812, 0.2392, 0.1185], ["Al", 0.1223, 0.0641, 0.6962], ["Al", 0.4671, 0.254, 0.9976], ["O", 0.2293, 0.0624, 0.2528], ["Al", 0.5382, 0.9812, 0.9075], ["O", 0.1952, 0.0643, 0.9891], ["O", 0.0675, 0.1435, 0.8292], ["O", 0.2651, 0.867, 0.0499], ["O", 0.4046, 0.6592, 0.9446], ["O", 0.6834, 0.4326, 0.0196], ["N", 0.4747, 0.8258, 0.6288], ["O", 0.5393, 0.7071, 0.377], ["O", 0.9659, 0.2823, 0.6598], ["O", 0.9505, 0.4633, 0.5511], ["Al", 0.602, 0.5796, 0.3187], ["Al", 0.5813, 0.3892, 0.517], ["Al", 0.4463, 0.2044, 0.3719], ["Hf", 0.6022, 0.0489, 0.1583], ["N", 0.7275, 0.9273, 0.5497], ["O", 0.1649, 0.9272, 0.4519], ["Al", 0.738, 0.2346, 0.3617], ["Hf", 0.0956, 0.5457, 0.273], ["O", 0.3659, 0.3359, 0.3373], ["Al", 0.3608, 0.8677, 0.7394], ["O", 0.3249, 0.6624, 0.501], ["Al", 0.1218, 0.9271, 0.008], ["O", 0.5306, 0.4816, 0.2087], ["O", 0.7314, 0.5909, 0.2447], ["O", 0.6552, 0.4938, 0.4416], ["Al", 0.0779, 0.1028, 0.2168], ["Hf", 0.5481, 0.5727, 0.0221], ["O", 0.3245, 0.2828, 0.7751], ["Al", 0.702, 0.6387, 0.8211], ["O", 0.9576, 0.5594, 0.997], ["N", 0.2729, 0.0019, 0.7072], ["Hf", 0.9575, 0.436, 0.7564], ["O", 0.0374, 0.8483, 0.8908], ["O", 0.734, 0.2025, 0.7478], ["O", 0.0355, 0.1344, 0.3747], ["O", 0.4651, 0.916, 0.1324], ["Hf", 0.8697, 0.8898, 0.6532], ["O", 0.1718, 0.4719, 0.1131], ["O", 0.0613, 0.2259, 0.1238], ["O", 0.5901, 0.2593, 0.4213], ["Al", 0.9355, 0.7582, 0.4022], ["Hf", 0.1455, 0.235, 0.98], ["Al", 0.6194, 0.8799, 0.6612], ["O", 0.4361, 0.4334, 0.5552], ["O", 0.3231, 0.5055, 0.7611], ["O", 0.8537, 0.9918, 0.8158], ["Hf", 0.0443, 0.2914, 0.4944], ["O", 0.4417, 0.8659, 0.8844], ["N", 0.9784, 0.0313, 0.6178], ["N", 0.9989, 0.7065, 0.2519], ["O", 0.1208, 0.6075, 0.4706], ["Hf", 0.467, 0.3972, 0.7408]]}, "run_times": ["r²SCAN and HSE06 on the channel's crystal in our DFT code (8 atoms): 227 s on 16 vCPUs (AMD EPYC).", "melt, quench and vibrations of the glass with PET-MAD, 6 runs (115 atoms): 997 to 3,422 s each on 4 vCPUs (AMD EPYC, Intel Xeon).", "r²SCAN relaxation of the glass in our DFT code, 6 runs (115 atoms): 173 to 514 s each on 16 vCPUs (AMD EPYC, Intel Xeon).", "levels of the glass in our DFT code, once with HSE06 and twice with dielectric-dependent PBE0, 6 runs (115 atoms): 279 to 672 s each on 16 vCPUs (AMD EPYC, Intel Xeon).", "melt and quench of the insulator on the channel with PET-MAD, 10 runs (242 atoms): 697 to 1,154 s each on 16 vCPUs (AMD EPYC, Intel Xeon).", "r²SCAN relaxation of the stack in our DFT code, 10 runs (242 atoms): 230 to 758 s each on 16 vCPUs (AMD EPYC, Intel Xeon)."]}